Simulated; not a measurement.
{"film": "amorphous In₂O₃", "defect": "one added H", "method": "Plane-wave PAW DFT in VASP 6.6.1, with the potentials In_d, Ga_d_GW, Zn, O and H, at 450 eV, in a periodic amorphous cell of about 72 metal atoms, made self-consistent at the one k-point (¼, ¼, ¼). Each run begins with a rough one in PBEsol, which in a charged cell gives a BRMIX warning, as it starts from neutral atoms. Every run is a single point at a structure that r²SCAN relaxed in our DFT code, in a cell that a learned potential had quenched. A defect's structure is a minimum from a search about one site. It needn't be the lowest there, nor its charge the stable one. The cell has one defect for about 100 O, and a uniform background cancels any charge. Its O are matched to the perfect film's by the least movement, which also names any vacant site, and a distance from the defect is from the nearest of that site and its H. r²SCAN and LAK are meta-GGAs, and HSE06 is a screened hybrid. A quadrupole coupling, as NMR sees it, is C_Q = eQV_zz/h, where V_zz is the largest principal value in size of the electric field gradient at the nucleus, with the atoms at rest and no spin. η is that tensor's asymmetry, from 0 to 1, and near 1 the sign of C_Q means little. Q is 2.85783 for ²H, −25.58 for ¹⁷O, 772 for ¹¹⁵In, 107 for ⁷¹Ga and 122 for ⁶⁷Zn, in mb (Pyykkö, Mol. Phys. 116, 1328, 2018), the last good to 8%. The cores are frozen, so their polarisation is left out. The atoms described are any H, any hydroxyl's O, the nearest metal to any H on metal and, where electrons are trapped, the nearby metal or pair of metals whose spheres gain most s electrons in r²SCAN. Beside an H, those must also match the metals that hold the electrons in our DFT code. If that leaves no O or no metal, the most changed one is added, which is that within 4 Å whose 1s level the defect moves most, up or down. In, Ga and Zn count as bonded to O within 2.65, 2.35 and 2.5 Å, and to H within 2.45, 2.2 and 2.25, and H to O within 1.3.", "film's_making": "The film is modelled by 7 cubic, periodic and stoichiometric cells of 180 atoms, with no surface and no hydrogen of their own. A learned potential cooled each from a melt, at 30 K/ps from 1,900 to 700 K, at no pressure. Most compositions were cooled more slowly, but those like this one then tend to crystallise. 5 more of this film's cells were dropped for beginning to crystallise. r²SCAN relaxed the cells to zero pressure, though a cube keeps a shear stress of about 1 GPa, and aged them: it put a vacancy (neutral, and +2) or a proton at each O, or a hydride beside each metal atom, relaxed, undid that and relaxed again, and kept any form that was over 0.04 eV lower with no O–O or metal–metal bond. A wider search can still find lower ones. A sputtered or ALD film isn't made so, and its structure may differ.", "known_errors": "Against PySCF's r²SCAN with all electrons in 11 small molecules, the gradients at In, Ga and Zn were on average 10 to 12% too small with the usual potentials, and 2 to 4% with semicore ones, which free the next s and p shells. With either they were about 4% too small at O, and 3% too large at H. In four cells of amorphous InGaZnO₄, semicore potentials raised In's by 10%, Ga's by 9% and Zn's by 4%. No value here is corrected for that. In five defects' cells with the usual potentials, a cutoff of 600 eV or four k-points moved an element's in r²SCAN by under 1% on average. No larger cell was tried, and no second code has repeated a film.", "lab_check": "Against seven measured couplings of Zn, Ga and O in crystalline oxides and hydroxides, r²SCAN's median miss was 20%, which misses our bar of 15%, LAK's 20% and HSE06's 18%. r²SCAN's were 20 to 26% too small at three Ga, 43% at the one Zn, and up to 17% too large at three O. With semicore potentials, which we tried afterwards, its median miss was 18%. We found none at In or H, or in a film.", "series": "Quadrupole couplings: added H atoms in amorphous In₂O₃", "cell": {"name": "cell 7, site 78", "atoms_with_no_defect": "In72 O108", "side_Å": 13.59, "film's_density_g/cm³": 6.77}, "charge": "−1", "hydrogen_is": "H on metal", "atoms_within_4_Å_of_the_defect_or_described_below,_by_their_numbers_in_this_cell,_xyz_in_Å": "H 180: 0.00 0.00 0.00; In 15: 0.05 -1.72 -0.77; O 114: 1.61 -1.88 0.75; In 28: 2.22 0.03 1.61; O 74: -2.00 -1.88 -0.09; In 3: -1.07 2.64 -0.39; O 97: -2.12 1.16 -1.62; O 107: 0.38 2.19 -1.88; O 95: 0.21 -1.09 -2.72; In 44: -3.11 0.04 0.11; In 63: -0.50 0.79 -3.02; O 109: 0.64 0.95 2.95; O 90: 2.77 1.52 0.18; O 78: -2.38 1.80 1.14; In 53: -1.52 -2.33 2.01; O 160: 0.09 3.38 1.11; O 127: -2.89 -0.74 2.18; In 68: -0.99 2.39 2.72; In 62: 2.22 2.91 -1.37; O 113: 0.15 -3.80 -1.13", "about_this_form": ["This form came from a search for H on metal, which usually isn't the lowest at this charge: in r²SCAN a hydroxyl beside a metal–metal bond is often lower."], "nuclei": [{"nucleus": "²H of atom 180", "is": "an H on metal", "neighbours_(and_how_many_O_each_metal_has)": "In at 1.88 Å (4 O); nearest O at 2.59 and 2.74 Å", "C_Q_MHz": {"r²SCAN": 0.035, "LAK": 0.036, "HSE06": 0.036}, "η": {"r²SCAN": 0.21, "LAK": 0.22, "HSE06": 0.21}}, {"nucleus": "¹⁷O of atom 114", "is": "the most changed O within 4 Å", "neighbours_(and_how_many_O_each_metal_has)": "In at 2.16 Å (6 O), In at 2.19 Å (6 O), In at 2.19 Å (4 O), In at 2.35 Å (6 O)", "from_the_defect_Å": 2.59, "in_the_perfect_film": "In at 2.12 Å (4 O), In at 2.18 Å (6 O), In at 2.23 Å (6 O)", "moved_from_there_Å": 0.29, "in_the_perfect_film_in_r²SCAN": {"C_Q_MHz": 2.79, "η": 0.64}, "C_Q_MHz": {"r²SCAN": 0.93, "LAK": 0.91, "HSE06": -0.98}, "η": {"r²SCAN": 0.99, "LAK": 0.97, "HSE06": 1.0}}, {"nucleus": "¹¹⁵In of atom 15", "is": "the nearest metal to an H on metal", "neighbours": "O at 2.05, 2.11, 2.16 and 2.19 Å; H at 1.88 Å; nearest metal In at 3.25 Å", "from_the_defect_Å": 1.88, "in_the_perfect_film": "O at 2.00, 2.04, 2.10 and 2.12 Å; nearest metal In at 3.37 Å", "moved_from_there_Å": 0.31, "in_the_perfect_film_in_r²SCAN": {"C_Q_MHz": -201, "η": 0.16}, "C_Q_MHz": {"r²SCAN": 188, "LAK": 188, "HSE06": 201}, "η": {"r²SCAN": 0.7, "LAK": 0.72, "HSE06": 0.7}}], "other_atoms_within_4_Å": {"columns": "the atom (and its neighbours), its distance from the defect in Å, C_Q in MHz in the perfect film in r²SCAN, the same here in r²SCAN, LAK and HSE06, and η here in r²SCAN", "rows": ["In 28 (6 O) 2.74 199 205 203 215 0.56", "O 74 (In4) 2.74 -2.72 -3.30 -3.14 -3.47 0.27", "In 3 (5 O) 2.88 -194 -206 -205 -217 0.66", "O 97 (In4) 2.91 2.36 2.36 2.27 2.44 0.42", "O 107 (In3) 2.91 5.33 5.82 5.38 6.08 0.64", "O 95 (In3) 2.94 5.05 4.61 4.02 4.96 0.53", "In 44 (6 O) 3.12 -238 -244 -242 -259 0.61", "In 63 (4 O, was 5 O) 3.16 327 -328 -324 -348 0.89", "O 109 (In4) 3.16 2.11 2.08 1.97 2.22 0.67", "O 90 (In4) 3.17 -1.83 -1.92 -1.70 -2.07 0.26", "O 78 (In4) 3.20 3.71 4.03 3.64 4.34 0.32", "In 53 (5 O) 3.43 -155 -158 -155 -169 0.14", "O 160 (In3) 3.56 -3.28 -3.53 -3.21 -3.77 0.97", "O 127 (In3) 3.70 1.96 1.90 1.81 2.01 0.94", "In 68 (6 O) 3.75 137 127 125 133 0.64", "In 62 (5 O) 3.91 262 267 263 279 0.59", "O 113 (In3) 3.96 4.56 4.83 4.43 5.11 0.75"]}, "run_times": ["r²SCAN ground state, with core levels and field gradients, in VASP, 2 runs (180 to 181 atoms): 506 to 1,107 s each on 16 vCPUs (Intel Xeon).", "LAK ground state, with core levels and field gradients, in VASP (181 atoms): 969 s on 16 vCPUs (Intel Xeon).", "HSE06 ground state, with core levels and field gradients, in VASP (181 atoms): 2,456 s on 16 vCPUs (Intel Xeon)."]}